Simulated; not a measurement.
{"formula": "ZnMnTeSe", "space_group": "R3m", "property": "relaxed structure and formation energy", "method": {"name": "r²SCAN+rVV10", "program": "dft", "known_error": "On compounds with a large volume per atom in our tests, it missed measured formation enthalpies by 0.06 eV per atom and volumes by 1.7% on average. Its competing phases and elements may have used any of our builds. Put on one zero, their energies agreed within 0.13 meV per atom in nine of ten, but about one magnetic run in fifty ended in another state."}, "notes": ["A learned potential took the relaxation's first steps, and DFT finished it. No distortion of lower symmetry was looked for, except any that an order of spins or orbitals brings, so the crystal may be unstable against one.", "The values with spin–orbit coupling rest on a further run, with no atom moved and the spins started along c. All the others leave it out.", "The hull is built from a list of measured and predicted phases of these elements, in the same method. Most of those were relaxed by a learned potential and then loosely by DFT, which in a few left the potential's cell as it was.", "In our tests the cohesive energies of 22 transition metals missed by 0.4 eV per atom on average, and a compound carries its elements' errors in proportion.", "Our list of phases has no other structure of this formula, so none was compared.", "Its gap is called direct or indirect in the zone of the magnetic cell, which is twice as large as the crystal's primitive cell and folds its bands.", "Without a U, the gap in r²SCAN+rVV10 of a compound with moments on an open d shell can be several times too narrow.", "With spin–orbit coupling a gap in r²SCAN+rVV10 is usually too narrow, so it needn't be nearer the real one than the gap without.", "r²SCAN+rVV10 can choose the wrong magnetic order, or give one to a crystal that really has none."], "caution": "Some of these results are doubtful; see the notes after them.", "values": {"formation_energy_eV_per_atom": -0.696, "energy_above_hull_meV_per_atom": 37, "cohesive_energy_eV_per_atom": 3.28, "band_gap_eV": 1.88, "gap_is_direct": false, "least_direct_gap_eV": 2.02, "density_g_per_cm3": 5.13, "volume_Å3_per_atom": 26.45, "magnetic_order": "antiferromagnetic", "kind_of_order_is_decided_in_this_method": true, "net_moment_μB_per_formula_unit": 0.0, "formation_energy_with_spin_orbit_eV_per_atom": -0.69, "band_gap_with_spin_orbit_eV": 1.66, "dimensions_of_bonding": 3, "is_polar": true, "nearest_neighbours_Å": {"Zn–Se": 2.45, "Mn–Se": 2.54, "Zn–Te": 2.61}, "neighbours": {"Zn": "1 Se at 2.45 Å and 3 Te at 2.61 Å [ZnSeTe₃ tetrahedron]", "Mn": "3 Se at 2.54 Å and 1 Te at 2.73 Å [MnSe₃Te tetrahedron]", "Te": "3 Zn at 2.61 Å and 1 Mn at 2.73 Å", "Se": "1 Zn at 2.45 Å and 3 Mn at 2.54 Å"}, "lowest_mixture_of_other_formulas": [{"formula": "MnSe", "space_group": "P6_3/mmc", "share_of_atoms": 0.5, "formation_energy_eV_per_atom": -0.93, "structure_is_from": "the Materials Project"}, {"formula": "ZnTe", "space_group": "F-43m", "share_of_atoms": 0.5, "formation_energy_eV_per_atom": -0.534, "structure_is_from": "the Materials Project"}], "energy_above_that_mixture_meV_per_atom": 37}, "structure": {"cell": {"a": 4.222, "c": 20.557}, "sites": [["Zn", "3a", 0, 0, 0], ["Mn", "3a", 0, 0, 0.4881], ["Te", "3a", 0, 0, 0.6211], ["Se", "3a", 0, 0, 0.1193]], "relaxed_in": "r²SCAN+rVV10", "before_relaxation": {"source": "a calculated one from the Alexandria database", "space_group": "R3m", "cell": {"a": 4.292, "c": 20.754}, "sites": [["Zn", "3a", 0, 0, 0], ["Mn", "3a", 0, 0, 0.4884], ["Te", "3a", 0, 0, 0.6207], ["Se", "3a", 0, 0, 0.12]]}}, "notes_on_the_results": {"notes": ["Through its 3 Te and 1 Se, Zn shares corners with 6 Zn (Zn–Te–Zn 108°) and 6 Mn. Through its 1 Te and 3 Se, Mn shares corners with 6 Zn and 6 Mn (Mn–Se–Mn 112°).", "The formation energy is relative to hcp Zn, antiferromagnetic δ-Mn (lower in r²SCAN+rVV10 than its usual form), trigonal Te and trigonal Se.", "A non-collinear magnetic order, of which none was calculated, is likely to be lower.", "In its magnetic order, a distortion strains the crystal by up to 0.3%, which is averaged out in the structure that is given."]}, "run_times": {"relaxation_and_ground_state": ["The learned potential PET-OMat, first guess at the structure, which DFT may not use (4 atoms): 9 s on 4 vCPUs (AMD EPYC).", "r²SCAN+rVV10 single point, 7 runs (spin-polarised): from 6 s (4 atoms, 128 k-points, light settings) to 19 s (4 atoms, 392 k-points) on 4 vCPUs (AMD EPYC), summing to 75 s.", "r²SCAN+rVV10 single point, 2 runs (spin-polarised): 10 s (16 atoms, 32 k-points, light settings) and 14 s (8 atoms, 200 k-points) on 16 vCPUs (AMD EPYC).", "r²SCAN+rVV10 relaxation (4 atoms, 108 k-points, spin-polarised, 5 steps): 16 s on 4 vCPUs (AMD EPYC).", "r²SCAN+rVV10 relaxation (8 atoms, 48 k-points, spin-polarised, 5 steps): 11 s on 16 vCPUs (AMD EPYC).", "r²SCAN+rVV10 single point with band energies, 3 runs (8 atoms, 200 k-points, spin-polarised): from 18 s (bands at 42 k-points) to 29 s (bands at 108 k-points) on 16 vCPUs (AMD EPYC), summing to 66 s.", "r²SCAN+rVV10 single point with band energies (8 atoms, 36 k-points, bands at 11 k-points, spin-polarised): 15 s on 4 vCPUs (AMD EPYC).", "r²SCAN+rVV10+SOC single point with band energies, 2 runs (8 atoms, 36 k-points): 52 s (bands at 11 k-points) and 5.5 min (with a search for the band edges over many further k-points) on 16 vCPUs (AMD EPYC).", "Together these used 2.3 vCPU-hours."]}}